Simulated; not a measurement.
{"title": "Diffusion of C through TiSi₂, as an interstitial", "series": ["C in silicides, between the sites", "Light impurities in TiSi₂, between the sites"], "method": "Plane-wave PAW DFT in VASP 6.6.1, in a neutral periodic cell of the ideal crystal, of fixed size, with no spin–orbit coupling. The supercells have no spin, though PBEsol tested the guest's main structures for a moment. The learned potentials PET-OMat-S 1.0 and PET-MAD-S 1.6 proposed structures and shaped the optimiser's steps, and give none of the values. r²SCAN relaxed them with quicker settings: a coarse 2×2×2 k-mesh, a smearing of 0.2 eV, a cutoff of 400 eV, and softer PAW datasets, some with fewer semicore shells. Those also gave the guest's force constants, by central differences with the host held still. Its final energies are single points at 500 eV, with the recommended or harder datasets, on a 5×5×5 mesh in the coarse mesh's density (Harris's energy), extrapolated from a smearing of 0.1 eV to none. For those each structure was given any symmetry that it had within 0.1 Å, and stretched to those datasets' lattice, which was relaxed at 800 eV. r²SCAN+rVV10, PBEsol and RPBE gave single points at those structures on the coarse mesh, stretched to each one's own lattice (for r²SCAN+rVV10 only to first order, by the pressure), and take r²SCAN's correction for the mesh and its force constants. Each relaxed its own gases and elements.", "search": "Between them the potentials found 14 forms and tried 121 paths. r²SCAN's runs on those that could matter numbered 27 for single points, 5 for relaxations and 10 for searches for saddles. Each new saddle that converged was followed down to its ends. Twenty random cases were searched again, harder and from another seed but with the same potentials. They gave no path that was over 0.02 eV (1%) lower. The guest may push out a host atom that stays near, but the crystal has no other defect. In a real film, grain boundaries are often much faster than the lattice.", "definitions": "A migration barrier is the highest saddle of the lowest path found on which the guest can travel without end in those directions, over its lowest form. Directions are on the conventional cell's three axes. The diffusivity is a lone interstitial's, from harmonic transition-state theory for each hop found, summed over the crystal's network of them. It counts only the guest's own vibrations, and leaves out the host's, tunnelling, recrossing, expansion, melting and changes of phase. The theory fails where a barrier is under a few kT, and an error of 0.1 eV is 0.75 decades at 400 °C. The activation energy and D₀ are those of the tangent to ln D against 1/kT. The permeability is the interstitials' steady flux times a film's thickness, with 1 bar of each named gas on one side and no guest on the other. It assumes a dilute solution, surfaces in equilibrium with the gases, and that no compound of the guest forms, so under a reactive gas it's only a coefficient, to be scaled down to the guest's real activity. A relaxation volume is the defect's swelling of the crystal at a fixed shape: the rise in the cell's pressure times its volume, over the bulk modulus for an even scaling of the perfect crystal. A free crystal's can differ much where the crystal is anisotropic or its atoms shift under pressure, and a small one even in sign. The strain energy is roughly what the even swelling would release, and hasn't been taken off.", "known_errors": "The main method was set against measurements of B, C, N or O in compounds: 1 of its activation energies was off by 8% (0.17 eV too high). That had too few cases for a verdict. Any other quantity here is unchecked. In tests, a still finer mesh moved barriers by up to 0.04 eV (3%) in eight cases, harder datasets at 600 eV by up to 0.01 eV (1%) in six, and a self-consistent density by as much in five. The fine mesh's own correction can be 0.2 eV (about 10%), so the path that the coarse one chose may not be quite the lowest. The cell's size wasn't tested. Relaxation volumes come from the coarse mesh, and were up to 12% off for five interstitials, and probably about 20% for copper's vacancy, though one doubtful test gave 50%. A hop that seemed to lie well under the highest had only one single point, which can miss its top.", "doubts": ["Some of these results are doubtful; see the notes after them."], "host": {"name": "TiSi₂", "structure": "the C54 phase", "space_group": "Fddd (70)", "r²SCAN lattice constants, Å": [4.783, 8.236, 8.526], "r²SCAN bulk modulus, under a uniform stretch with no relaxation, GPa": 151, "supercell": "96 sites, about 12 Å or more from their images", "formation energy, eV per atom": {"r²SCAN": -0.52, "r²SCAN+rVV10": -0.55, "PBEsol": -0.67, "RPBE": -0.52}, "r²SCAN mean Bader charges, e": {"Ti": 1.23, "Si": -0.62}}, "traps": "In r²SCAN, the Si vacancy binds this guest by 1.49 eV. In r²SCAN, the Ti vacancy binds this guest by 0.62 eV. Such traps lower the effective diffusivity, but not the steady permeation by interstitials.", "values": {"migration barrier along [1 0 0], eV": {"static": {"r²SCAN": 1.02, "r²SCAN+rVV10": 1.04, "PBEsol": 1.05, "RPBE": 0.9}, "with zero-point energies": {"r²SCAN": 0.99, "r²SCAN+rVV10": 1.01, "PBEsol": 1.03, "RPBE": 0.87}}, "migration barrier in all three dimensions, eV": {"static": {"r²SCAN": 1.08, "r²SCAN+rVV10": 1.11, "PBEsol": 1.21, "RPBE": 0.95}, "with zero-point energies": {"r²SCAN": 1.06, "r²SCAN+rVV10": 1.1, "PBEsol": 1.19, "RPBE": 0.94}}, "agreement": "r²SCAN, r²SCAN+rVV10, PBEsol and RPBE put the lowest static barrier from 0.90 to 1.05 eV, a spread of 15% of r²SCAN's value.", "diffusivity in the fastest direction": {"direction, in r²SCAN at 400 °C": "along [1 0 0]", "log₁₀ D, with D in m²/s": {"100 °C": {"r²SCAN": -20.2, "r²SCAN+rVV10": -20.5, "PBEsol": -20.7, "RPBE": -18.6}, "400 °C": {"r²SCAN": -14.1, "r²SCAN+rVV10": -14.3, "PBEsol": -14.4, "RPBE": -13.2}, "800 °C": {"r²SCAN": -11.3, "r²SCAN+rVV10": -11.4, "PBEsol": -11.5, "RPBE": -10.7}}, "activation energy at 400 °C, eV": {"r²SCAN": 1.02, "r²SCAN+rVV10": 1.03, "PBEsol": 1.05, "RPBE": 0.9}, "log₁₀ D₀ at 400 °C, with D₀ in m²/s": {"r²SCAN": -6.5, "r²SCAN+rVV10": -6.5, "PBEsol": -6.6, "RPBE": -6.5}}, "diffusivity in the slowest direction": {"direction, in r²SCAN at 400 °C": "along [0 0 1]", "log₁₀ D, with D in m²/s": {"100 °C": {"r²SCAN": -20.8, "r²SCAN+rVV10": -21.2, "PBEsol": -22.4, "RPBE": -19.2}, "400 °C": {"r²SCAN": -14.4, "r²SCAN+rVV10": -14.7, "PBEsol": -15.2, "RPBE": -13.5}, "800 °C": {"r²SCAN": -11.5, "r²SCAN+rVV10": -11.6, "PBEsol": -12.0, "RPBE": -10.9}}, "activation energy at 400 °C, eV": {"r²SCAN": 1.06, "r²SCAN+rVV10": 1.09, "PBEsol": 1.18, "RPBE": 0.94}, "log₁₀ D₀ at 400 °C, with D₀ in m²/s": {"r²SCAN": -6.5, "r²SCAN+rVV10": -6.5, "PBEsol": -6.4, "RPBE": -6.5}}, "log₁₀ of the permeability in the fastest direction, in atoms m⁻¹ s⁻¹": {"under CH₄ and H₂": {"100 °C": {"r²SCAN": -25.4, "r²SCAN+rVV10": -24.0, "PBEsol": -24.5, "RPBE": -25.3}, "400 °C": {"r²SCAN": -1.8, "r²SCAN+rVV10": -1.0, "PBEsol": -1.4, "RPBE": -1.7}, "800 °C": {"r²SCAN": 9.4, "r²SCAN+rVV10": 9.9, "PBEsol": 9.7, "RPBE": 9.5}}}}, "the lowest form, in r²SCAN": {"form": "The guest lies 1.63 Å from the nearest site, which is one of Si.", "guest's nearest atoms' distances, Å": {"Si": [1.92, 1.92, 2.01, 2.01]}, "guest's Bader charge, e": -2.6, "guest's Bader volume, Å³": 13.5, "quanta of the guest's vibrations, meV": [42, 64, 69], "relaxation volume, Å³": 3.4, "strain energy of the fixed cell, eV": 0.0, "atoms around the guest (x y z from it, Å)": "Si -0.12 1.52 -1.17; Si 0.12 -1.52 -1.17; Si -1.26 -0.75 1.37; Si 1.26 0.75 1.37; Ti -2.32 0.00 -0.93; Ti 2.32 0.00 -0.93; Ti -1.16 1.98 1.17; Ti 1.16 -1.98 1.17; Ti 0.00 0.00 3.43; Si -1.22 0.68 -3.15; Si 1.22 -0.68 -3.15"}, "the highest saddle for travel along [1 0 0], in r²SCAN": {"on a hop in which": "the guest moves 1.18 Å", "form": "The guest lies 1.54 Å from the nearest site, which is one of Si.", "guest's nearest atoms' distances, Å": {"Si": [1.88, 1.91, 1.99], "Ti": [2.01, 2.38]}, "guest's Bader charge, e": -2.35, "guest's Bader volume, Å³": 13.2, "quanta of the guest's vibrations across the path, meV": [41, 80], "relaxation volume, Å³": 7.0, "strain energy of the fixed cell, eV": 0.02, "atoms around the guest (x y z from it, Å)": "Si -0.71 1.63 -0.63; Si 0.39 -0.99 1.59; Si 1.87 -0.12 -0.68; Ti -0.76 -1.74 -0.65; Ti -1.83 0.49 1.43; Si 0.63 2.06 1.61; Ti 0.46 0.49 -2.69; Ti 1.71 2.61 -0.61; Si -3.13 -0.24 -0.63; Ti 2.91 0.53 1.54; Si -1.95 -2.33 1.53; Si 1.70 -2.93 -0.62; Si -1.91 -0.86 -2.75"}, "path": {"about": "These hops can be repeated without end, with any steps between forms that differ by under 0.35 Å, which are taken to have no barrier and aren't listed. Energies here are r²SCAN's with the quicker settings, which can be 0.1 eV or more off, over form A, which is the lowest. A form with no energy wasn't fully relaxed in DFT, and its shape may be a learned potential's.", "forms": {"A": {"energy, eV": 0.0, "form": "The guest lies 1.63 Å from the nearest site, which is one of Si.", "guest's nearest atoms' distances, Å": {"Si": [1.92, 1.92, 2.01, 2.01]}}, "B": {"energy, eV": 0.93, "form": "The guest lies 1.43 Å from the nearest site, which is one of Si.", "guest's nearest atoms' distances, Å": {"Si": [1.84, 2.0, 2.05], "Ti": [1.93, 2.39]}}, "C": {"energy, eV": 0.94, "form": "The guest lies 1.14 Å from the nearest site, which is one of Si.", "guest's nearest atoms' distances, Å": {"Si": [1.77], "Ti": [1.89]}}}, "hops": [{"from": "A", "to": "B", "in which": "the guest moves 1.18 Å", "top, eV": 0.97}, {"from": "B", "to": "C", "in which": "the guest moves 0.67 Å", "top, eV": 0.96}, {"from": "C", "to": "B", "in which": "the guest moves 0.67 Å", "top, eV": 0.96}, {"from": "B", "to": "A", "in which": "the guest moves 1.18 Å", "top, eV": 0.97}]}, "notes_on_the_results": {"doubts": ["The hop that limits travel in all three dimensions has no final energy, so that barrier is rougher."]}, "run_times": ["a perfect crystal, relaxed in r²SCAN in VASP, 5 runs (2 to 6 atoms): 68 to 2,178 s each on 32 vCPUs (AMD EPYC, Intel Xeon).", "a perfect crystal, relaxed in PBEsol in VASP, 4 runs (2 to 6 atoms): 35 to 829 s each on 32 vCPUs (AMD EPYC).", "a perfect crystal, relaxed in RPBE in VASP, 4 runs (2 to 6 atoms): 33 to 1,400 s each on 32 vCPUs (AMD EPYC, Intel Xeon).", "a perfect crystal, relaxed in r²SCAN+rVV10 in VASP, 4 runs (2 to 6 atoms): 68 to 1,338 s each on 32 vCPUs (AMD EPYC).", "a reference gas, relaxed in r²SCAN in VASP, with its vibrations, 2 runs (2 to 5 atoms): 197 to 443 s each on 16 vCPUs (AMD EPYC).", "a reference gas, relaxed in PBEsol in VASP, with its vibrations, 2 runs (2 to 5 atoms): 195 to 223 s each on 16 vCPUs (AMD EPYC).", "a reference gas, relaxed in RPBE in VASP, with its vibrations, 2 runs (2 to 5 atoms): 90 to 269 s each on 16 vCPUs (AMD EPYC, Intel Xeon).", "a reference gas, relaxed in r²SCAN+rVV10 in VASP, with its vibrations, 2 runs (2 to 5 atoms): 550 to 2,214 s each on 16 vCPUs (AMD EPYC).", "single points in r²SCAN and r²SCAN+rVV10 in VASP, with Bader charges by critic2, and r²SCAN's levels on the fine mesh, 8 runs (96 to 97 atoms): 1,942 to 4,768 s each on 32 vCPUs (AMD EPYC, Intel Xeon).", "a PBEsol single point in VASP, on the coarse mesh, 8 runs (96 to 97 atoms): 324 to 627 s each on 16 vCPUs (AMD EPYC, Intel Xeon).", "a RPBE single point in VASP, on the coarse mesh, 8 runs (96 to 97 atoms): 373 to 650 s each on 16 vCPUs (AMD EPYC, Intel Xeon).", "a search for forms and paths with the learned potential PET-OMat-S 1.0, which only proposes structures (97 atoms): 978 s on 8 vCPUs (AMD EPYC).", "a search for forms and paths with the learned potential PET-MAD-S 1.6, which only proposes structures (97 atoms): 1,527 s on 8 vCPUs (AMD EPYC).", "the choice of the next runs, with any further paths from the learned potential PET-OMat-S 1.0, 8 runs: 2 to 49 s each on 4 vCPUs (AMD EPYC, Intel Xeon).", "a r²SCAN single point in VASP, to screen a proposed structure, 27 runs (97 atoms): 287 to 647 s each on 16 vCPUs (AMD EPYC, Intel Xeon).", "a r²SCAN relaxation in VASP, with the guest's force constants, 5 runs (97 atoms): 1,207 to 2,653 s each on 32 vCPUs (AMD EPYC, Intel Xeon).", "a r²SCAN search for a saddle in VASP, with the guest's force constants and a descent to its ends, 10 runs (97 atoms): 948 to 5,043 s each on 32 vCPUs (AMD EPYC, Intel Xeon).", "PBEsol single points in VASP, with and without spin, 2 runs (97 atoms): 884 to 908 s each on 16 vCPUs (AMD EPYC)."]}